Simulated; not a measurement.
{"formula": "Cu7Ag", "space_group": "P4/mmm", "property": "plasma frequency and Fermi velocity", "method": {"name": "r²SCAN", "program": "The DFT code and BoltzTraP2 26.3.1", "known_error": "In our tests on 28 metals, its plasma frequencies missed the measured ones by 13% in the median and were mostly too high, most of all in the magnets Fe and FeSn, at 1.7 and 2.6 times the measured."}, "notes": ["BoltzTraP2 interpolated the bands from 1330 irreducible k-points. The sums over the Fermi surface are at 300 K, without spin–orbit coupling. The plasma frequency is Drude's, unscreened. All electrons are taken to have one mean free path λ, which isn't calculated. Correlations that make electrons heavier are left out."], "structure": {"cell": {"a": 2.639, "c": 14.022}, "sites": [["Cu", "1a", 0, 0, 0], ["Cu", "2g", 0, 0, 0.238], ["Cu", "2h", 0.5, 0.5, 0.119], ["Cu", "2h", 0.5, 0.5, 0.3568], ["Ag", "1b", 0, 0, 0.5]], "relaxed_in": "r²SCAN", "starting_structure": "a calculated one from the Open Quantum Materials Database"}, "values": {"plasma_frequency_eV": 8.51, "rms_fermi_velocity_1e5_m_per_s": 11.0, "resistivity_times_mean_free_path_1e-16_ohm_m2": 7.68, "lowest_plasma_frequency_eV": 8.47, "highest_plasma_frequency_eV": 8.59, "resistivity_times_mean_free_path_along_best_axis_1e-16_ohm_m2": 7.52, "resistivity_times_mean_free_path_along_worst_axis_1e-16_ohm_m2": 8.03}, "ground_state": {"method": "r²SCAN", "program": "dft", "energy_above_hull_meV_per_atom": 50, "magnetic_order": "none"}, "notes_on_the_results": {"notes": ["The plasma frequency is 8.47 eV in the ab plane and 8.59 along c, with a root mean square of 8.51. On their own k-mesh, these sums have 0.28 states per eV and atom at the Fermi level.", "The resistivity times λ is 7.52 × 10⁻¹⁶ Ω m² in the ab plane and 8.03 along c, with a harmonic mean of 7.68."]}, "run_times": {"this_property": ["r²SCAN single point with band energies, 2 runs (8 atoms, 484 k-points): 17 s (bands at 100 k-points) and 25 s (bands at 210 k-points) on 4 vCPUs (AMD EPYC).", "r²SCAN single point with band energies, 6 runs (8 atoms, 484 k-points): from 10 s (bands at 525 k-points) to 15 s (bands at 320 k-points) on 16 vCPUs (AMD EPYC), summing to 75 s.", "BoltzTraP2, band interpolation and Boltzmann transport, 4 runs (8 atoms, 8 bands): from 16 s (525 irreducible k-points) to 29 s (1,330 irreducible k-points) on 4 vCPUs (AMD EPYC), summing to 85 s.", "Together these used 28 vCPU-minutes."]}}